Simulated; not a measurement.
{"formula": "La3Rh2Ga4", "space_group": "C2/m", "property": "optical response and colour of a metal", "method": {"name": "r²SCAN", "program": "dft", "known_error": "In our tests on 21 metals, its reflectance near 633 nm missed the measured one by 4 percentage points in the median, but by 19 to 28 in copper, TiN and AuAl₂, and in an earlier test by 38 in VN."}, "notes": ["The spectrum is that of independent particles, without local fields or spin–orbit coupling. The free electrons' damping isn't calculated, but taken as 0.1 eV. The transitions between bands are smeared by 0.1 eV, and their lifetimes, which would smooth peaks and dips, are left out.", "A reflectance is a flat surface's at normal incidence, and the colour is that of its mirror reflection in daylight. They and ε are means over polarisations. The film is free-standing and has that mean ε, and the sunlight is AM1.5G. The sphere is far smaller than the wavelength, and a value for a range is a mean over photon energy.", "r²SCAN misplaces the f levels of La, so the transitions from or to them are unreliable.", "The lowest plasmon is taken as the first energy at which ε₁ rises through zero with an ε₂ under 2, or under 5 if that zero is sharp. The strongest peak of energy loss can lie far higher. Over 8 eV ε₁ often grazes zero, so the plasmon can be many eV wide, and another zero could have counted. Its energy hasn't been tested against measurement."], "values": {"unscreened_plasma_energy_of_free_electrons_eV": 2.66, "least_unscreened_plasma_energy_over_polarisations_eV": 2.31, "polarisation_of_plasmon_and_onset": "in the direction in which the crystal conducts best", "lowest_plasmon_eV": 12.86, "interband_onset_eV": null, "reflectance_percent": {"450 nm": 49, "550 nm": 52, "633 nm": 55, "650 nm": 56}, "permittivity_at_633_nm": {"ε1": -2.3, "ε2": 17}, "interband_ε2": {"0.5 eV": 58, "0.75 eV": 49, "1 eV": 39, "1.25 eV": 30, "1.5 eV": 28, "2 eV": 17, "3 eV": 12, "5 eV": 7.4}, "plasmonic_quality_−ε1/ε2_at_633_nm": 0.13, "colour_CIELAB": {"L*": 77, "a*": 2, "b*": 3, "C*": 4}, "sunlight_absorbed_by_an_opaque_piece_percent": 43, "daylight_through_a_10_nm_film_percent": 28, "width_of_hyperbolic_range_eV": 0.0, "absorption_of_a_small_sphere_in_water_um2_per_um3": {"400 to 700 nm": 18, "700 to 1350 nm": 5.0}, "mean_interband_ε2_from_800_to_2500_nm": 39}, "structure": {"cell": {"a": 10.696, "b": 4.578, "c": 8.422, "beta": 102.31}, "sites": [["La", "2a", 0, 0, 0], ["La", "4i", 0.3879, 0, 0.3002], ["Rh", "4i", 0.3102, 0, 0.6283], ["Ga", "4i", 0.1077, 0, 0.4108], ["Ga", "4i", 0.2827, 0, 0.9163]], "relaxed_in": "r²SCAN", "starting_structure": "a calculated one from the Alexandria database"}, "ground_state": {"method": "r²SCAN", "program": "dft", "energy_above_hull_meV_per_atom": 72, "magnetic_order": "none"}, "notes_on_the_results": {"notes": ["The free electrons' plasma energy is 2.66 eV (2.9 at 35° from a, 2.7 at 47° from c and 2.3 along b). The plasmon is given for light polarised in the direction in which the crystal conducts best. With the transitions between bands, the lowest plasmon lies at 12.86 eV, where that polarisation's ε₁ rises through zero and ε₂, with the free electrons' part, is 0.64.", "For light polarised in the direction in which the crystal conducts best, the ε₂ of the transitions between bands is already over 1 at 0.3 eV, the lowest energy that is looked at, so no onset is given. A clear window, in which it stays under 1 just above the plasmon, is looked for only where the plasmon lies under 5 eV.", "At 633 nm, depending on the polarisation, the reflectance runs from 51 to 59%, a contrast of 8 points.", "The absorption of a small sphere of it in water has no strong, clear peak between 0.5 and 5 eV, but rises to 70 μm² per μm³ by 5 eV. The sphere's plasmon needs ε₁ near −3.5 and a small ε₂.", "From 2.41 eV to 3.23 eV, ε₁ is negative for one polarisation and positive for another, and that is the widest of several such stretches. But to count as hyperbolic it has to be larger in size than ε₂ in both, and no such range is 0.05 eV wide. Within that stretch it comes nearest at 3.00 eV, where ε is −3.8 + 12i along b and 2.1 + 12i at 32° from a."]}, "run_times": {"this_property": ["r²SCAN single point with independent-particle optics (9 atoms, 300 k-points, 164 bands, k·p interpolation between the k-points): 5.4 min on 4 vCPUs (Intel Xeon)."]}}